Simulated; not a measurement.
{"fragment": "NiCp(NO)", "formula": "NiC5H5NO", "covered_by": "(Cp)*, 5 in the cell, or 3.0 a nm²", "abbreviations": {"Cp": "cyclopentadienyl, C5H5"}, "face": "NiAl(110)", "about": "Part of a network of reactions for the thermal atomic layer deposition of NiAl on itself. The slab was cut from the crystal at rev-vdW-DF2's lattice (a = 2.881 Å), and is 6.2 Å thick, with its lowest 50% of atoms held and Al and Ni outermost. In rev-vdW-DF2 it had the lowest surface energy of 8 endings of 5 low-index faces that aren't polar, each in its smallest cell, at chemical potentials midway between those of the film's equilibria with its two neighbouring solids. In rev-vdW-DF2's tests of this slab with Cl, CO and an adatom, a finer k-mesh than the energies' moved an energy of adsorption by up to 0.02 eV (1.2%), a wider cell (where the site was the same) by 0.01 eV (1.1%), and more held layers by 0.04 eV (2.9%), where the percentages are of those energies' mean size.", "method": "Plane-wave PAW DFT in our DFT code. rev-vdW-DF2 made the structures and vibrations, from starts that learned potentials proposed, and r²SCAN+rVV10, optB88-vdW and RPBE are single points on those structures. optB88-vdW is close kin to rev-vdW-DF2, so their agreement shows little. RPBE has no dispersion, so it binds large fragments too weakly, to the slab and to each other. A star marks what is adsorbed. Energies are electronic, with no zero-point energy unless they say so. PET-MAD ran with D3 dispersion. The slab is Al56Ni56, with its lowest 56 atoms held, in a cell of 1.64 nm² by 27.5 Å, with a dipole correction. Its k-mesh is 2×2 shifted for structures and 3×3 for energies, which are extrapolated from a Gaussian smearing of 0.2 eV. Each energy had a search for lower electronic states. rev-vdW-DF2's also tested for a magnet, and the other methods have spin only where it found one. In a bond or a structure the slab's atoms are marked (s) and the layer's (l), and z is from the slab's highest atom under the layer alone. Atoms count as bonded within 1.22 times the sum of their covalent radii plus 0.1 Å, and hollows of different stacking aren't told apart. Wavenumbers are with the slab held still, so by the reduced mass the stretch of a bond to one of its atoms is too low, by up to about half where that atom is much the lighter. The layer is held still too, so the stretch of a heavy atom's bond to one of its light atoms can be several times too low. The layer's copies are spectators, and whatever the equation names is added to them. Every structure has that same count, which stay whole on the slab but are arranged anew, and its energy is taken against the layer alone, as its own search arranged it, which needn't be the lowest way. What is added can squeeze the spectators into the rest of a small cell, which can cost more than on a wide face at this coverage. Only a metal atom that is added, bare or in a complex, may bond to spectators, and not if one of its ligands is their like. Any other bond to one counts as another species, and so as another step. Whether such a layer would form, or last at a process's temperature, isn't tested here.", "the_layer_alone_in_rev-vdW-DF2": {"copies_by_their_bonds": {"C to 1 Al; C to 1 Al and 1 Ni (×2); C to 1 Ni (×2)": 1, "C to 1 Al; C to 1 Al and 1 Ni; C to 1 Ni (×3)": 1, "C to 1 Ni": 1, "C to 1 Al (×2); C to 1 Ni": 1, "C to 1 Al; C to 1 Ni": 1}}, "known_errors": ["Against 9 binding energies of H, O and small molecules on Ru, Rh and Ir, derived from measurements, the mean absolute error was 0.33 eV (29% of the mean size) in rev-vdW-DF2, 0.49 (43%) in r²SCAN+rVV10, 0.33 (29%) in optB88-vdW and 0.29 (25%) in RPBE. In rev-vdW-DF2, all of them were too strong. RPBE's error is mostly that of NH₃ and two alkanes, which it binds too weakly or not at all. In rev-vdW-DF2, 7 differences between them of over 0.2 eV (0.61 on average) were 25% off, and 100% had the right sign. So rev-vdW-DF2 missed our pass mark (0.2 eV and 25%, with differences under 50% off and 85% right in sign). Trends between faces are barely tested. No measured case had a halogen, a precursor or a large ligand, or was on Mo or a compound.", "In all 26 whole reactions that were checked against tabulated enthalpies (of metal halides, carbonyls and RuO₄), all four methods put the way from the gaseous precursor to the film too far uphill, by a mean 1.6 to 1.9 eV a molecule (47% to 57% of the mean size). Their spread doesn't show this error, and how it's shared among the steps is unknown.", "That check is of clean faces. Among spectators only two values were checked, water's binding among O on Ru and CO's barrier to burning among O on Rh (with 0.44 of a layer, against the measured 0.5), and the mean absolute error was 0.18 eV (20% of the mean size) in rev-vdW-DF2, 0.33 (37%) in r²SCAN+rVV10, 0.18 (21%) in optB88-vdW and 0.27 (30%) in RPBE. These are too few for a pass.", "A lower arrangement may exist. A fragment that is no step's reactant has seldom had such a start.", "Of 161 random states and tops on covered faces, a search twice as long from another seed found one lower by over 0.1 eV for 29 (18%), by 1.12 eV at most, and only a higher one for 25. It found one for 1 of the 2 that had none.", "In 14 random cases with no spin in the narrower cells, VASP's r²SCAN+rVV10 gave the saddles' heights over their two ends within 0.008 eV of this program's on average (1.0% of their mean size), and 0.04 eV at worst."], "search": "The learned potential PET-MAD relaxed 56 starts, and then 32 changes to the lowest. The starts brought the free molecule down onto the layer or into a hole in it, or took its poses from the clean face, so a lower form may lie behind a barrier. Some were set aside, as a spectator rose out of contact with the slab (12 starts). Another learned potential relaxed the lowest again. DFT relaxed 3 of the proposed structures.", "reaction": "NiCp(NO)(g) → NiCp(NO)*", "its_energy_eV": {"covered": {"rev-vdW-DF2": -1.58, "r²SCAN+rVV10": -1.95, "optB88-vdW": -1.93, "RPBE": 0.47, "range": "2.42 eV, 163% of their mean size (0.37 eV without RPBE)", "signs": "differ, but only by RPBE's"}, "clean": {"rev-vdW-DF2": -2.1, "r²SCAN+rVV10": -2.5, "optB88-vdW": -2.23, "RPBE": -0.57}}, "rise_from_the_clean_face_eV": {"rev-vdW-DF2": 0.52, "r²SCAN+rVV10": 0.55, "optB88-vdW": 0.3, "RPBE": 1.04, "range": "0.74 eV, 123% of their mean size (0.25 eV without RPBE)", "signs": "agree"}, "in_rev-vdW-DF2": {"bonded": "Ni to 1 Al and 2 Ni; N to 2 Al and 1 Ni; O to 1 Al", "bonded_on_the_clean_face": "Ni to 1 Al and 2 Ni; N to 2 Al and 1 Ni; O to 1 Al", "bonds_to_the_slab_Å": {"Ni1–Ni(s)": [2.5, 2.74], "Ni1–Al(s)": [2.61], "N12–Ni(s)": [1.89], "N12–Al(s)": [1.9, 2.4], "O13–Al(s)": [1.85]}, "own_bonds_Å": {"Ni1–C2": 2.21, "Ni1–C4": 2.28, "C2–C4": 1.41, "Ni1–C6": 2.15, "C4–C6": 1.43, "Ni1–C8": 2.1, "C6–C8": 1.44, "Ni1–C10": 2.13, "C2–C10": 1.43, "C8–C10": 1.42, "Ni1–N12": 1.85, "N12–O13": 1.45}, "bader_charge_e": -1.74, "bader_charges_e": {"Ni1": 0.32, "C2": -0.09, "C4": -0.08, "C6": -0.14, "C8": -0.11, "C10": -0.11, "N12": -0.89, "O13": -0.9}, "work_function_eV": {"the_layer_alone": 3.87, "with_it": 3.97}, "to_the_nearest_spectators_Å": ["C10–H(l) 2.40", "H5–C(l) 2.47", "O13–H(l) 2.56"], "structure_Å": "Ni1 0.00 0.00 1.80; C2 -0.27 -0.40 3.95; H3 -0.53 -1.38 4.36; C4 -1.18 0.63 3.64; H5 -2.25 0.60 3.80; C6 -0.44 1.70 3.04; H7 -0.84 2.65 2.70; C8 0.95 1.35 3.09; H9 1.78 1.99 2.78; C10 1.05 0.05 3.65; H11 1.96 -0.51 3.85; N12 0.13 -1.67 1.00; O13 -0.52 -2.85 1.53; Al(s) -0.85 1.56 -0.12; Ni(s) 1.47 0.69 -0.41; Ni(s) -0.87 -0.86 -0.38; Al(s) 1.55 -1.88 -0.24; Al(s) -0.91 -3.50 -0.16; H(l) 2.87 0.06 2.08; C(l) -3.79 0.23 1.90; H(l) 1.11 -4.80 1.82"}, "notes": ["Some of the clean face's values are from a cell of another width."], "run_times": ["a search for a fragment's layers with the learned potential PET-MAD (212 atoms): 7,617 s on 16 vCPUs (AMD EPYC).", "anneals by molecular dynamics, and relaxations with a learned potential, and not DFT (162 atoms): 103 s on one shared H100.", "relaxations with a learned potential, and not DFT, 2 runs (162 to 175 atoms): 2 s each on one shared H100.", "rev-vdW-DF2 relaxation of a slab in our DFT code, 7 runs (162 to 175 atoms): 268 to 981 s each on 16 vCPUs (AMD EPYC, Intel Xeon).", "rev-vdW-DF2 single point on a slab in our DFT code, with a search for lower electronic states, 4 runs (162 to 175 atoms): 44 to 2,215 s each on 16 vCPUs (AMD EPYC, Intel Xeon).", "a search for a fragment's poses with the learned potential PET-MAD (125 atoms): 1,321 s on 16 vCPUs (AMD EPYC).", "a search for a fragment's poses among spectators with the learned potential PET-MAD (175 atoms): 3,491 s on 16 vCPUs (Intel Xeon).", "r²SCAN+rVV10 single point on a slab in our DFT code, with a search for lower electronic states, 3 runs (162 to 175 atoms): 305 to 822 s each on 16 vCPUs (AMD EPYC, Intel Xeon).", "optB88-vdW single point on a slab in our DFT code, with a search for lower electronic states, 3 runs (162 to 175 atoms): 103 to 127 s each on 16 vCPUs (AMD EPYC).", "RPBE single point on a slab in our DFT code, with a search for lower electronic states, 3 runs (162 to 175 atoms): 75 to 125 s each on 16 vCPUs (AMD EPYC, Intel Xeon).", "a run of our DFT code that needed more memory (175 atoms): 1,849 s on 16 vCPUs (Intel Xeon).", "rev-vdW-DF2 single point on a slab in our DFT code, with a search for lower electronic states (175 atoms): 775 s on 32 vCPUs (Intel Xeon).", "rev-vdW-DF2 force constants of an adsorbate by finite differences in our DFT code, 3 runs (175 atoms): 778 to 1,650 s each on 16 vCPUs (AMD EPYC, Intel Xeon).", "rev-vdW-DF2 relaxation with a molecule's height held in our DFT code, with the learned potential PET-MAD choosing the steps, 2 runs (175 atoms): 1,196 to 2,993 s each on 16 vCPUs (Intel Xeon)."]}